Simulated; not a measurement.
{"formula": "ZrIrCu4", "space_group": "F-43m", "property": "orbital make-up of the electronic states", "method": {"name": "r²SCAN, with Löwdin's projections of the states", "program": "our DFT code", "known_error": "In our tests on 61 crystals, our DFT code and VASP agreed within 0.05 eV on a centre and 1 point on a share nine times in ten, but another choice of orbitals often changes a share by 10 to 60% of itself, and typically moves a centre by 0.1 eV, or by 0.3 for an early metal's d and 0.7 for a metal's p."}, "notes": ["Our DFT code projects the states on free atoms' orbitals, made orthogonal by Löwdin's method, and our own script averages over energy, so counts and shares are approximate.", "A shell's centre is the mean energy of the middle 80% of its filled states, over all its element's atoms, and its marks are the means around their 10% and 90% points. Its count includes its share of the bonds, so a formally empty shell has one too.", "Energies are from the Fermi level, and states are counted down to −12 eV, or −17 for Zr 4d. A shell may have gaps between its marks, so its centre is a mean and needn't be a level. Weight in a distant band can pull a mark far out, and the centre too.", "Densities of states are of both spins, and are converged to about 5%, except beside narrow peaks and in dips. Those at the Fermi level are averaged over about 0.1 eV, so beside a steep edge they take in its tail.", "The rest of the states lies in shells that aren't named, such as most elements' outer s, or in no orbital, as between the atoms. Most metals' empty p shells aren't projected on, so their neighbours' counts and shares take in part of that weight.", "These states are calculated without spin–orbit coupling, which would split Ir 5d."], "values": {"filled_shells": {"Zr 4d": {"electrons_per_atom": 3.3, "centre_eV": -2.57, "lower_mark_eV": -5.5, "upper_mark_eV": -0.2}, "Ir 5d": {"electrons_per_atom": 8.2, "centre_eV": -2.31, "lower_mark_eV": -4.6, "upper_mark_eV": -0.9}, "Cu 3d": {"electrons_per_atom": 9.7, "centre_eV": -3.18, "lower_mark_eV": -4.6, "upper_mark_eV": -1.6}}, "states_at_the_fermi_level_per_eV_per_atom": 0.82, "mean_states_per_eV_per_atom_in_ranges_from_the_fermi_level": {"−1.5 to 0 eV": 0.96, "−0.3 to 0 eV": 0.67, "0 to 0.3 eV": 0.54, "0 to 1.5 eV": 0.33}, "shares_at_the_fermi_level_percent": {"Zr 4d": 31, "Cu 3d": 23, "Ir 5d": 14, "the rest": 32}, "states_at_the_fermi_level_per_eV_per_atom_of_its_element": {"Zr 4d": 1.52, "Ir 5d": 0.68, "Cu 3d": 0.29}}, "structure": {"cell": {"a": 6.819}, "sites": [["Zr", "4a", 0, 0, 0], ["Ir", "4c", 0.25, 0.25, 0.25], ["Cu", "16e", 0.6244, 0.6244, 0.6244]], "relaxed_in": "r²SCAN", "starting_structure": "a calculated one from the Alexandria database"}, "ground_state": {"method": "r²SCAN", "program": "our DFT code", "energy_above_hull_meV_per_atom": 26, "magnetic_order": "none"}, "notes_on_the_results": {"notes": ["Within 1.5 eV of the Fermi level the density of states, per eV and atom and averaged over about 0.1 eV, is highest (2.31) at −1.45 eV. It stays above half of that from −2.08 to −1.07 eV, which reaches beyond those 1.5 eV. Within 1.5 eV of the Fermi level it is lowest (0.010) at the upper end of that range."]}, "run_times": {"this_property": ["Our DFT code, r²SCAN single point with density of states (6 atoms, 9×9×9 k-mesh, 17×17×17 k-mesh for the density of states): 27 s on 4 vCPUs (AMD EPYC)."]}}